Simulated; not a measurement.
{"fragment": "Rh(acac)2", "formula": "RhC10H14O4", "covered_by": "B*, 37 in the cell, or 23.5 a nm²", "abbreviations": {"acac": "acetylacetonate, C5H7O2"}, "face": "Rh(111)", "about": "Part of a network of reactions for the thermal atomic layer deposition of Rh on itself. The slab was cut from the crystal at rev-vdW-DF2's lattice (a = 3.811 Å), and is 6.6 Å thick, with its lowest 50% of atoms held. In rev-vdW-DF2's tests of this slab with Cl, CO and an adatom, a finer k-mesh than the energies' moved an energy of adsorption by up to 0.01 eV (0.6%), a wider cell (where the site was the same) by 0.04 eV (2.1%), and more held layers by 0.06 eV (3.0%), where the percentages are of those energies' mean size. The clean slab has no moment in rev-vdW-DF2, but r²SCAN+rVV10 has a magnetic state that is 3 meV an atom lower, which isn't used.", "method": "Plane-wave PAW DFT in our DFT code. rev-vdW-DF2 made the structures and vibrations, from starts that learned potentials proposed, and r²SCAN+rVV10, optB88-vdW and RPBE are single points on those structures. optB88-vdW is close kin to rev-vdW-DF2, so their agreement shows little. RPBE has no dispersion, so it binds large fragments too weakly, to the slab and to each other. A star marks what is adsorbed. Energies are electronic, with no zero-point energy unless they say so. PET-MAD ran with D3 dispersion. The slab is Rh100, with its lowest 50 atoms held, in a cell of 1.57 nm² by 27.5 Å, with a dipole correction. Its k-mesh is 2×2 shifted for structures and 3×3 for energies, which are extrapolated from a Gaussian smearing of 0.2 eV. Each energy had a search for lower electronic states. rev-vdW-DF2's also tested for a magnet, and the other methods have spin only where it found one. In a bond or a structure the slab's atoms are marked (s) and the layer's (l), and z is from the slab's highest atom under the layer alone. Atoms count as bonded within 1.22 times the sum of their covalent radii plus 0.1 Å, and hollows of different stacking aren't told apart. Wavenumbers are with the slab held still, so by the reduced mass the stretch of a bond to one of its atoms is too low, by up to about half where that atom is much the lighter. The layer is held still too, so the stretch of a heavy atom's bond to one of its light atoms can be several times too low. The layer serves as the surface. Its atoms stay near their places in the lowest arrangement found in which all touch the slab, and none of the slab's moves by over about 1.8 Å. Each energy is taken against that layer alone. Whatever the equation names is added to the whole layer. Whether such a layer would form, or last at a process's temperature, isn't tested here.", "the_layer_alone_in_rev-vdW-DF2": {"copies_by_their_bonds": {"B to 3 Rh": 19, "B to 2 Rh": 11, "B to 1 Rh": 7}, "contacts_of_bonding_length_between_copies": {"B–B": 61}}, "known_errors": ["Against 9 binding energies of H, O and small molecules on Ru, Rh and Ir, derived from measurements, the mean absolute error was 0.33 eV (29% of the mean size) in rev-vdW-DF2, 0.49 (43%) in r²SCAN+rVV10, 0.33 (29%) in optB88-vdW and 0.29 (25%) in RPBE. In rev-vdW-DF2, all of them were too strong. RPBE's error is mostly that of NH₃ and two alkanes, which it binds too weakly or not at all. In rev-vdW-DF2, 7 differences between them of over 0.2 eV (0.61 on average) were 25% off, and 100% had the right sign. So rev-vdW-DF2 missed our pass mark (0.2 eV and 25%, with differences under 50% off and 85% right in sign). Trends between faces are barely tested. No measured case had a halogen, a precursor or a large ligand, or was on Mo or a compound.", "In all 26 whole reactions that were checked against tabulated enthalpies (of metal halides, carbonyls and RuO₄), all four methods put the way from the gaseous precursor to the film too far uphill, by a mean 1.6 to 1.9 eV a molecule (47% to 57% of the mean size). Their spread doesn't show this error, and how it's shared among the steps is unknown.", "That check is of clean faces. Among spectators only two values were checked, water's binding among O on Ru and CO's barrier to burning among O on Rh (with 0.44 of a layer, against the measured 0.5), and the mean absolute error was 0.18 eV (20% of the mean size) in rev-vdW-DF2, 0.33 (37%) in r²SCAN+rVV10, 0.18 (21%) in optB88-vdW and 0.27 (30%) in RPBE. These are too few for a pass.", "A lower arrangement may exist. A fragment that is no step's reactant has seldom had such a start.", "Of 161 random states and tops on covered faces, a search twice as long from another seed found one lower by over 0.1 eV for 29 (18%), by 1.12 eV at most, and only a higher one for 25. It found one for 1 of the 2 that had none.", "In 14 random cases with no spin in the narrower cells, VASP's r²SCAN+rVV10 gave the saddles' heights over their two ends within 0.008 eV of this program's on average (1.0% of their mean size), and 0.04 eV at worst."], "search": "The learned potential PET-MAD relaxed 112 starts, and then 96 changes to the lowest. Another learned potential relaxed the lowest again, with more starts. DFT relaxed 2 of the proposed structures.", "reaction": "Rh(solid) + 10 CH4(g) + 4 H2O(g) → Rh(acac)2* + 17 H2(g)", "its_energy_eV": {"covered": {"rev-vdW-DF2": 7.23, "r²SCAN+rVV10": 8.52, "optB88-vdW": 6.98, "RPBE": 11.98, "range": "5.00 eV, 58% of their mean size (1.54 eV without RPBE)", "signs": "agree"}, "clean": {"rev-vdW-DF2": 8.85, "r²SCAN+rVV10": 9.4, "optB88-vdW": 8.48, "RPBE": 14.12}}, "rise_from_the_clean_face_eV": {"rev-vdW-DF2": -1.62, "r²SCAN+rVV10": -0.88, "optB88-vdW": -1.49, "RPBE": -2.14, "range": "1.26 eV, 82% of their mean size (0.74 eV without RPBE)", "signs": "agree"}, "in_rev-vdW-DF2": {"bonded": "Rh to 5 B and 1 Rh; C to 1 B (×4); O to 1 B (×2)", "bonded_on_the_clean_face": "Rh to 2 Rh; C to 1 Rh (×5); O to 1 Rh (×3)", "bonds_to_the_slab_Å": {"Rh1–B(l)": [2.06, 2.07, 2.13, 2.19, 2.54], "Rh1–Rh(s)": [2.87], "C6–B(l)": [1.59], "O7–B(l)": [1.41], "C8–B(l)": [1.65], "C22–B(l)": [1.61], "C24–B(l)": [1.62], "O29–B(l)": [1.39]}, "own_bonds_Å": {"C2–C6": 1.52, "Rh1–O7": 2.27, "C6–O7": 1.51, "C6–C8": 1.57, "C8–C10": 1.49, "C10–C11": 1.5, "Rh1–O15": 2.37, "C10–O15": 1.24, "C16–C20": 1.5, "Rh1–O21": 2.26, "C20–O21": 1.24, "C20–C22": 1.51, "C22–C24": 1.57, "C24–C25": 1.53, "C24–O29": 1.43}, "bader_charge_e": -3.56, "bader_charges_e": {"Rh1": 0.18, "C2": 0.03, "C6": -0.18, "O7": -1.25, "C8": -0.51, "C10": 0.9, "C11": -0.01, "O15": -1.09, "C16": 0.0, "C20": 0.89, "O21": -1.08, "C22": -0.49, "C24": -0.02, "C25": 0.03, "O29": -1.27}, "work_function_eV": {"the_layer_alone": 5.3, "with_it": 4.34}, "structure_Å": "Rh1 0.00 0.00 2.60; C2 -3.30 1.79 4.18; H3 -3.52 2.86 4.35; H4 -4.25 1.26 4.06; H5 -2.77 1.38 5.06; C6 -2.45 1.64 2.93; O7 -2.26 0.16 2.73; C8 -1.12 2.47 2.96; H9 -1.46 3.51 2.82; C10 -0.41 2.38 4.27; C11 -0.29 3.59 5.14; H12 0.25 4.37 4.58; H13 0.25 3.35 6.07; H14 -1.29 4.00 5.37; O15 0.11 1.30 4.58; C16 2.93 -2.08 5.41; H17 2.15 -2.31 6.14; H18 3.77 -1.55 5.88; H19 3.35 -3.01 4.99; C20 2.38 -1.27 4.27; O21 1.15 -1.10 4.21; C22 3.35 -0.84 3.19; H23 4.31 -1.35 3.38; C24 3.70 0.69 3.13; C25 4.34 1.14 4.45; H26 3.64 0.98 5.29; H27 5.27 0.58 4.63; H28 4.58 2.21 4.40; O29 2.49 1.45 3.01; Rh(s) -0.82 0.87 -0.01; B(l) -0.53 -1.52 1.32; B(l) -2.19 0.02 1.33; B(l) 1.59 1.26 1.96; B(l) -0.11 2.01 1.75; B(l) 1.43 -0.52 1.20; B(l) -3.16 2.02 1.55; B(l) 2.66 -1.47 1.87; B(l) 4.67 1.11 1.91"}, "notes": ["Rh(acac)2* is bound differently on the clean face (Rh to 2 Rh; C to 1 Rh (×5); O to 1 Rh (×3)), so the two faces' values are of unlike states."], "notes_on_the_results": {"doubts": ["Rh(acac)2* moves an atom of the slab or the layer by 1.56 Å, so it doesn't simply lie on the face as that was cut."]}, "run_times": ["a search for a fragment's layers with the learned potential PET-MAD (137 atoms): 9,647 s on 16 vCPUs (Intel Xeon).", "anneals by molecular dynamics, and relaxations with a learned potential, and not DFT (137 atoms): 132 s on one shared H100.", "relaxations with a learned potential, and not DFT, 2 runs (137 to 166 atoms): 2 to 32 s each on one shared H100.", "rev-vdW-DF2 relaxation of a slab in our DFT code, 7 runs (137 to 166 atoms): 223 to 2,608 s each on 16 vCPUs (AMD EPYC, Intel Xeon).", "rev-vdW-DF2 single point on a slab in our DFT code, with a search for lower electronic states, 2 runs (137 atoms): 65 to 3,332 s each on 16 vCPUs (AMD EPYC, Intel Xeon).", "a search for a fragment's poses with the learned potential PET-MAD (166 atoms): 2,513 s on 16 vCPUs (AMD EPYC).", "a run of our DFT code that needed more memory, 2 runs (137 to 166 atoms): 1,018 to 1,595 s each on 16 vCPUs (AMD EPYC, Intel Xeon).", "rev-vdW-DF2 single point on a slab in our DFT code, with a search for lower electronic states, 2 runs (137 to 166 atoms): 461 to 868 s each on 32 vCPUs (AMD EPYC).", "r²SCAN+rVV10 single point on a slab in our DFT code, with a search for lower electronic states, 2 runs (137 to 166 atoms): 564 to 981 s each on 16 vCPUs (Intel Xeon).", "optB88-vdW single point on a slab in our DFT code, with a search for lower electronic states, 2 runs (137 to 166 atoms): 160 to 504 s each on 16 vCPUs (AMD EPYC, Intel Xeon).", "RPBE single point on a slab in our DFT code, with a search for lower electronic states, 2 runs (137 to 166 atoms): 116 to 479 s each on 16 vCPUs (AMD EPYC, Intel Xeon).", "rev-vdW-DF2 force constants of an adsorbate by finite differences in our DFT code, 5 runs (166 atoms): 1,267 to 2,134 s each on 16 vCPUs (AMD EPYC, Intel Xeon)."]}